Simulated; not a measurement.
{"material": "SrGeO₃/K₀.₅Na₀.₅Ta₀.₂₅Nb₀.₇₅O₃ on SrTiO₃(001)", "family": "junctions of perovskite oxides", "design": {"substrate": "SrTiO3", "face": "001", "first": "SrGeO3", "second": "K0.5Na0.5Ta0.25Nb0.75O3"}, "junction": "SrGeO₃/K₀.₅Na₀.₅Ta₀.₂₅Nb₀.₇₅O₃ on SrTiO₃(001)", "structure": "perovskite", "substrate": "SrTiO₃", "face": "(001)", "method": {"program": "dft", "version": "0.2.0 for most permittivities and relaxations of superlattices", "settings": "PAW at 520 eV. Each layer is relaxed in r²SCAN as a strained bulk crystal. Its band edges are those of a dielectric-dependent hybrid, which is PBE0 with its share of exact exchange set once to the inverse of the layer's electronic permittivity in r²SCAN. r²SCAN adds the shifts from a finer k-mesh and from spin–orbit coupling. The potentials at the atoms of an r²SCAN superlattice line up the two layers, whose middles are held while the interfaces relax, and the barriers are the mean of its two interfaces'."}, "check_against_measurements": {"summary": "The barrier for holes was compared with five measured junctions (Schafranek et al., 2011; Treske et al., 2015; Baniecki et al., 2017; Kim et al., 2019; Hoffmann et al., 2026), which are too few for a verdict. Two of the five are photoemission values that their authors think 0.3 and 0.4 eV too small, and two more junctions were left out since laboratories disagree. Its mean error was 0.58 eV in a value, more than the measured values' mean size of 0.34 eV, and 0.43 eV in a change between two junctions, which beats predicting no change (0.73 eV) only through one of the five. Two barriers calculated as 1.1 eV were measured as 0.16 and 0.30 eV, and one calculated as −0.54 eV as 0.15 eV. HSE06, which hadn't been chosen beforehand, did better on the same five, with 0.37 eV in a value and 0.16 eV in a change. The barrier for electrons did worse than predicting no change, with a mean error of 1.2 eV on six junctions, whose values were derived from valence offsets and gaps, or from tunnelling fits that their authors call underestimates (Kim et al., 2017 and 2019; Cho et al., 2021). Alloys and the gaps are unchecked.", "properties": {"barrier for holes": {"bar": "missed, with too few cases, an error in a change of 0.43 eV, against a bar of 0.35 and 0.73 for predicting no change, and an error in a value of 0.58 eV, against a bar of 0.17", "least_change_taken_as_resolved": "0.75 eV"}}, "failed": {"barrier for electrons": "an error in a change of 0.83 eV, against a bar of 0.13 and 0.27 for predicting no change"}}, "warnings": "An alloy is one small ordered cell, the interfaces are undoped, and the atoms don't vibrate. Whether a layer could be grown, or would relax its strain, separate or take another structure, is untested. Each bulk layer keeps a centre of inversion, so a ferroelectric is calculated unpolarised. The superlattice's free planes can polarise. In five junctions with a titanate, barring their moves in the plane changed the r²SCAN line-up by up to 0.05 eV. Relaxed in the DFT code's r²SCAN, eleven alloys' lattice constants lay from 0.1% below to 0.8% above the interpolated ones, so an alloy's strains can be out by that much. Two B cations in equal amounts are in rock-salt order, whose gap may be far from a random alloy's. The layers share an AO plane at one interface and a BO₂ plane at the other, and the barriers are the mean of the two. Those planes leave no charge even where the cations' valences differ, so any electron gas is left out.", "definitions": "The barrier for electrons is the second layer's conduction edge less the first's, and that for holes is the first's valence edge less the second's. Of the four methods, the last is the result, and the only one that the check against measurements speaks of. The substrate only sets the lattice in the plane. Strain is positive under tension, against a lattice that in an alloy is interpolated linearly between calculated ones.", "barriers_from_the_first_layer_into_the_second_eV": {"r²SCAN": {"electrons": 0.789, "holes": 0.523}, "HSE06": {"electrons": 0.912, "holes": 0.369}, "dielectric-dependent hybrid": {"electrons": 0.889, "holes": 0.2}, "that hybrid with spin–orbit coupling": {"electrons": 0.868, "holes": 0.202}}, "calculated_alignment": "straddling (type I)", "layers": [{"material": "SrGeO₃", "is_an_ordered_model_of_an_alloy": false, "strains_along_the_cell_vectors_in_the_plane_percent": [2.71, 2.71], "principal_strains_in_the_plane_percent": [2.71, 2.71], "strain_along_the_growth_percent": -1.91, "mean_bonds_A": {"Ge–O": 1.927}, "mean_B_O_B_angles_degrees": {"in the plane": 174.7, "across the plane": 171.5}, "electronic_permittivity_r2scan": 4.57, "share_of_exact_exchange": 0.219, "orbitals_of_the_edges_r2scan": {"valence": {"O 2p": 0.999}, "conduction": {"O 2s": 0.176, "O 2p": 0.274, "Ge 4s": 0.545}}, "gap_eV": {"r²SCAN": 0.878, "HSE06": 1.802, "dielectric-dependent hybrid": 2.205, "that hybrid with spin–orbit coupling": 2.206}, "structure_before_relaxing_A": {"symbols": ["O", "O", "O", "O", "O", "O", "O", "O", "O", "O", "O", "O", "Ge", "Ge", "Ge", "Ge", "Sr", "Sr", "Sr", "Sr"], "cell": [[5.524, 0.0, 0.0], [0.0, 5.524, 0.0], [0.0, 0.0, 7.484738]], "positions": [[1.2429, 1.5191, -0.18711], [4.0049, 1.2429, 0.18711], [1.5191, 4.2811, -0.18711], [4.2811, 4.0049, 0.18711], [0.276213, 0.0, 1.871184], [2.485787, 2.762, 1.871184], [1.2429, 1.5191, 3.929479], [4.0049, 1.2429, 3.555259], [1.5191, 4.2811, 3.929479], [4.2811, 4.0049, 3.555259], [-0.276213, 0.0, 5.613553], [3.038213, 2.762, 5.613553], [0.0, 0.0, 0.0], [2.762, 2.762, 0.0], [0.0, 0.0, 3.742369], [2.762, 2.762, 3.742369], [2.762, 0.0, 1.871184], [0.0, 2.762, 1.871184], [2.762, 0.0, 5.613553], [0.0, 2.762, 5.613553]]}, "structure_after_relaxing_A": {"symbols": ["O", "O", "O", "O", "O", "O", "O", "O", "O", "O", "O", "O", "Ge", "Ge", "Ge", "Ge", "Sr", "Sr", "Sr", "Sr"], "cell": [[5.524, 0.0, 0.0], [0.0, 5.524, 0.0], [0.0, 0.0, 7.460785]], "positions": [[1.381008, 1.380993, 7.370577], [4.143008, 1.381007, 0.090207], [1.380992, 4.142993, 7.370577], [4.142992, 4.143007, 0.090207], [0.1378, -4e-06, 1.865196], [2.6242, 2.761996, 1.865196], [1.381008, 1.380993, 3.8206], [4.143008, 1.381007, 3.640185], [1.380992, 4.142993, 3.8206], [4.142992, 4.143007, 3.640185], [5.3862, 4e-06, 5.595589], [2.8998, 2.762004, 5.595589], [0.0, -0.0, -0.0], [2.762, 2.762, -0.0], [0.0, -0.0, 3.730392], [2.762, 2.762, 3.730392], [2.754228, 5e-06, 1.865196], [0.007772, 2.762005, 1.865196], [2.769772, -5e-06, 5.595589], [-0.007772, 2.761995, 5.595589]]}}, {"material": "K₀.₅Na₀.₅Ta₀.₂₅Nb₀.₇₅O₃", "is_an_ordered_model_of_an_alloy": true, "strains_along_the_cell_vectors_in_the_plane_percent": [-0.83, -0.83], "principal_strains_in_the_plane_percent": [-0.83, -0.83], "strain_along_the_growth_percent": 1.45, "mean_bonds_A": {"Ta–O": 1.975, "Nb–O": 1.976}, "mean_B_O_B_angles_degrees": {"in the plane": 167.3, "across the plane": 179.9}, "electronic_permittivity_r2scan": 5.36, "share_of_exact_exchange": 0.187, "orbitals_of_the_edges_r2scan": {"valence": {"O 2p": 0.999}, "conduction": {"Ta 5d": 0.007, "Nb 4d": 0.992}}, "gap_eV": {"r²SCAN": 2.189, "HSE06": 3.083, "dielectric-dependent hybrid": 3.294, "that hybrid with spin–orbit coupling": 3.276}, "structure_before_relaxing_A": {"symbols": ["O", "O", "O", "O", "O", "O", "O", "O", "O", "O", "O", "O", "Ta", "Nb", "Nb", "Nb", "K", "Na", "K", "Na"], "cell": [[5.524, 0.0, 0.0], [0.0, 5.524, 0.0], [0.0, 0.0, 7.917296]], "positions": [[1.2429, 1.5191, -0.197912], [4.0049, 1.2429, 0.197912], [1.5191, 4.2811, -0.197912], [4.2811, 4.0049, 0.197912], [0.276229, 0.0, 1.979324], [2.485771, 2.762, 1.979324], [1.5191, 1.2429, 4.15656], [4.2811, 1.5191, 3.760737], [1.2429, 4.0049, 4.15656], [4.0049, 4.2811, 3.760737], [-0.276229, 0.0, 5.937972], [3.038229, 2.762, 5.937972], [0.0, 0.0, 0.0], [2.762, 2.762, 0.0], [0.0, 0.0, 3.958648], [2.762, 2.762, 3.958648], [2.762, 0.0, 1.979324], [0.0, 2.762, 1.979324], [2.762, 0.0, 5.937972], [0.0, 2.762, 5.937972]]}, "structure_after_relaxing_A": {"symbols": ["O", "O", "O", "O", "O", "O", "O", "O", "O", "O", "O", "O", "Ta", "Nb", "Nb", "Nb", "K", "Na", "K", "Na"], "cell": [[5.524, 0.0, 0.0], [0.0, 5.524, 0.0], [2.6e-05, 1.4e-05, 7.991852]], "positions": [[1.215257, 1.546112, 7.991137], [4.00552, 1.244045, 0.000669], [1.518506, 4.279969, 7.991183], [4.308769, 3.977902, 0.000715], [0.000812, -0.000123, 1.995232], [2.760802, 2.762104, 1.999191], [1.521153, 1.239941, 3.99646], [4.313756, 1.550779, 3.995013], [1.210269, 3.973235, 3.996839], [4.002872, 4.284073, 3.995392], [5.523214, 0.000137, 5.99662], [2.763224, 2.76191, 5.992661], [-0.0, 0.0, -0.0], [2.762, 2.762, -0.0], [1.3e-05, 7e-06, 3.995926], [2.762013, 2.762007, 3.995926], [2.762043, 8e-06, 1.999638], [0.000379, 2.762048, 2.001697], [2.761982, 6e-06, 5.992214], [-0.000353, 2.761966, 5.990155]]}}], "superlattice": {"thicknesses_A": {"K₀.₅Na₀.₅Ta₀.₂₅Nb₀.₇₅O₃": 22.0, "SrGeO₃": 24.2}, "atoms_held": [1, 3, 6, 8, 11, 14, 17, 20, 23, 26, 29, 31, 34, 36, 39, 42, 45, 48, 51, 53, 56, 59, 63, 66, 70, 73, 76, 79, 82, 85, 89, 92, 95, 98, 102, 105, 108, 111, 115, 118], "structure_before_relaxing_A": {"symbols": ["O", "O", "O", "O", "O", "O", "O", "O", "O", "O", "O", "O", "O", "O", "O", "O", "O", "O", "O", "O", "O", "O", "O", "O", "O", "O", "O", "O", "O", "O", "O", "O", "O", "Ta", "Ta", "Ta", "Nb", "Nb", "Nb", "Nb", "Nb", "Nb", "Nb", "Nb", "K", "K", "K", "Na", "Na", "Na", "K", "K", "Na", "Na", "Na", "O", "O", "O", "O", "O", "O", "O", "O", "O", "O", "O", "O", "O", "O", "O", "O", "O", "O", "O", "O", "O", "O", "O", "O", "O", "O", "O", "O", "O", "O", "O", "O", "O", "O", "O", "O", "O", "O", "O", "Ge", "Ge", "Ge", "Ge", "Ge", "Ge", "Ge", "Ge", "Ge", "Ge", "Ge", "Ge", "Ge", "Sr", "Sr", "Sr", "Sr", "Sr", "Sr", "Sr", "Sr", "Sr", "Sr", "Sr", "Sr", "Sr"], "cell": [[5.524, 0.0, 0.0], [0.0, 5.524, 0.0], [7.1e-05, 3.8e-05, 46.225144]], "positions": [[1.215303, 1.546136, 46.224429], [1.215257, 1.546112, 7.991137], [1.215283, 1.546126, 15.982989], [4.005546, 1.244059, 7.992521], [4.005572, 1.244073, 15.984373], [1.518552, 4.279994, 46.224475], [1.518506, 4.279969, 7.991183], [1.518532, 4.279983, 15.983035], [4.308795, 3.977916, 7.992567], [4.308821, 3.97793, 15.984419], [0.000812, 5.523877, 1.995232], [0.000838, 5.523891, 9.987084], [0.000864, 5.523905, 17.978936], [2.760802, 2.762104, 1.999191], [2.760828, 2.762118, 9.991043], [2.760854, 2.762132, 17.982895], [1.521153, 1.239941, 3.99646], [1.521179, 1.239955, 11.988312], [1.521205, 1.239969, 19.980164], [4.313756, 1.550779, 3.995013], [4.313782, 1.550793, 11.986865], [4.313808, 1.550807, 19.978717], [1.210269, 3.973235, 3.996839], [1.210295, 3.973249, 11.988691], [1.210321, 3.973263, 19.980543], [4.002872, 4.284073, 3.995392], [4.002898, 4.284087, 11.987244], [4.002924, 4.284101, 19.979096], [5.523214, 0.000137, 5.99662], [5.52324, 0.000151, 13.988472], [2.763224, 2.76191, 5.992661], [2.76325, 2.761924, 13.984513], [2.763276, 2.761938, 21.976365], [0.0, 0.0, -0.0], [2.6e-05, 1.4e-05, 7.991852], [5.2e-05, 2.8e-05, 15.983704], [2.762026, 2.762014, 7.991852], [2.762052, 2.762028, 15.983704], [1.3e-05, 7e-06, 3.995926], [3.9e-05, 2.1e-05, 11.987778], [6.5e-05, 3.5e-05, 19.97963], [2.762013, 2.762007, 3.995926], [2.762039, 2.762021, 11.987778], [2.762065, 2.762035, 19.97963], [2.762043, 8e-06, 1.999638], [2.762069, 2.2e-05, 9.99149], [2.762095, 3.6e-05, 17.983342], [0.000379, 2.762048, 2.001697], [0.000405, 2.762062, 9.993549], [0.000431, 2.762076, 17.985401], [2.761982, 6e-06, 5.992214], [2.762008, 2e-05, 13.984066], [5.523647, 2.761966, 5.990155], [5.523673, 2.76198, 13.982007], [5.523699, 2.761994, 21.973859], [1.38108, 1.381032, 23.752581], [1.38108, 1.381032, 31.213366], [1.38108, 1.381032, 38.674151], [4.14308, 1.381046, 23.932996], [4.14308, 1.381046, 31.393781], [4.143079, 1.381046, 38.854566], [4.143008, 1.381007, 0.090207], [1.381064, 4.143031, 23.752581], [1.381063, 4.143031, 31.213366], [1.381063, 4.143031, 38.674151], [4.143063, 4.143045, 23.932996], [4.143063, 4.143045, 31.393781], [4.143063, 4.143045, 38.854566], [4.142992, 4.143007, 0.090207], [0.137872, 3.5e-05, 25.707985], [0.137872, 3.5e-05, 33.16877], [0.137872, 3.5e-05, 40.629555], [2.624272, 2.762034, 25.707985], [2.624272, 2.762034, 33.16877], [2.624272, 2.762034, 40.629555], [1.38108, 1.381032, 27.663389], [1.38108, 1.381032, 35.124174], [1.38108, 1.381032, 42.584959], [4.14308, 1.381046, 27.482974], [4.143079, 1.381046, 34.943759], [4.14308, 1.381046, 42.404544], [1.381063, 4.143031, 27.663389], [1.381064, 4.143031, 35.124174], [1.381064, 4.143031, 42.584959], [4.143063, 4.143045, 27.482974], [4.143063, 4.143045, 34.943759], [4.143063, 4.143045, 42.404544], [5.386271, 4.3e-05, 21.977593], [5.386272, 4.3e-05, 29.438378], [5.386271, 4.3e-05, 36.899163], [5.386271, 4.3e-05, 44.359948], [2.899871, 2.762042, 29.438378], [2.899871, 2.762042, 36.899163], [2.899871, 2.762042, 44.359948], [7.2e-05, 3.9e-05, 23.842789], [7.2e-05, 3.9e-05, 31.303574], [7.2e-05, 3.9e-05, 38.764359], [2.762071, 2.762038, 23.842789], [2.762072, 2.762038, 31.303574], [2.762072, 2.762038, 38.764359], [2.762, 2.762, 0.0], [7.2e-05, 3.9e-05, 27.573181], [7.2e-05, 3.9e-05, 35.033966], [7.2e-05, 3.9e-05, 42.494751], [2.762072, 2.762038, 27.573181], [2.762072, 2.762038, 35.033966], [2.762071, 2.762038, 42.494751], [2.7543, 4.4e-05, 25.707985], [2.7543, 4.4e-05, 33.16877], [2.7543, 4.4e-05, 40.629555], [0.007844, 2.762044, 25.707985], [0.007844, 2.762044, 33.16877], [0.007844, 2.762044, 40.629555], [2.769843, 3.4e-05, 21.977593], [2.769844, 3.4e-05, 29.438378], [2.769844, 3.4e-05, 36.899163], [2.769844, 5.524034, 44.359948], [5.5163, 2.762034, 29.438378], [5.5163, 2.762034, 36.899163], [5.5163, 2.762034, 44.359948]]}, "structure_after_relaxing_A": {"symbols": ["O", "O", "O", "O", "O", "O", "O", "O", "O", "O", "O", "O", "O", "O", "O", "O", "O", "O", "O", "O", "O", "O", "O", "O", "O", "O", "O", "O", "O", "O", "O", "O", "O", "Ta", "Ta", "Ta", "Nb", "Nb", "Nb", "Nb", "Nb", "Nb", "Nb", "Nb", "K", "K", "K", "Na", "Na", "Na", "K", "K", "Na", "Na", "Na", "O", "O", "O", "O", "O", "O", "O", "O", "O", "O", "O", "O", "O", "O", "O", "O", "O", "O", "O", "O", "O", "O", "O", "O", "O", "O", "O", "O", "O", "O", "O", "O", "O", "O", "O", "O", "O", "O", "O", "Ge", "Ge", "Ge", "Ge", "Ge", "Ge", "Ge", "Ge", "Ge", "Ge", "Ge", "Ge", "Ge", "Sr", "Sr", "Sr", "Sr", "Sr", "Sr", "Sr", "Sr", "Sr", "Sr", "Sr", "Sr", "Sr"], "cell": [[5.524, 0.0, 0.0], [0.0, 5.524, 0.0], [7.1e-05, 3.8e-05, 46.225144]], "positions": [[1.402046, 1.41645, 46.214703], [1.215257, 1.546112, 7.991137], [1.221285, 1.540085, 15.985952], [4.005546, 1.244059, 7.992521], [4.015125, 1.254474, 15.994571], [1.407793, 4.11696, 46.212276], [1.518506, 4.279969, 7.991183], [1.513248, 4.274797, 15.969045], [4.308795, 3.977916, 7.992567], [4.300337, 3.98558, 15.996935], [0.024385, 5.520902, 2.032837], [0.000838, 5.523891, 9.987084], [0.023875, 5.502074, 17.985567], [2.726942, 2.765963, 1.983091], [2.760828, 2.762118, 9.991043], [2.725359, 2.771308, 17.991994], [1.509897, 1.242196, 4.012716], [1.521179, 1.239955, 11.988312], [1.611542, 1.161182, 20.046823], [4.304864, 1.540859, 3.989964], [4.313782, 1.550793, 11.986865], [4.374081, 1.608422, 19.907306], [1.207946, 3.979457, 4.022826], [1.210295, 3.973249, 11.988691], [1.179864, 3.939608, 20.013238], [4.006696, 4.281202, 3.993397], [4.002898, 4.284087, 11.987244], [3.923734, 4.373873, 20.00725], [5.515873, 0.005138, 6.009218], [5.52324, 0.000151, 13.988472], [2.769372, 2.7608, 5.98869], [2.76325, 2.761924, 13.984513], [2.84134, 2.747276, 21.951784], [-0.002257, 0.000699, 0.117953], [2.6e-05, 1.4e-05, 7.991852], [0.00248, 0.000332, 15.985082], [2.762026, 2.762014, 7.991852], [2.76115, 2.764165, 15.98335], [0.00028, -0.003402, 4.048277], [3.9e-05, 2.1e-05, 11.987778], [0.003851, 0.003075, 19.99034], [2.759453, 2.759755, 3.948607], [2.762039, 2.762021, 11.987778], [2.775767, 2.762121, 19.988514], [2.761899, 0.001545, 1.987389], [2.762069, 2.2e-05, 9.99149], [2.765325, 0.005676, 17.96635], [0.000741, 2.760353, 1.996997], [0.000405, 2.762062, 9.993549], [0.020595, 2.775981, 17.970254], [2.761472, -0.001666, 5.992291], [2.762008, 2e-05, 13.984066], [5.523207, 2.75622, 5.989042], [5.523673, 2.76198, 13.982007], [5.516661, 2.760524, 22.167164], [1.376672, 1.382675, 23.774026], [1.38108, 1.381032, 31.213366], [1.381062, 1.380377, 38.682995], [4.114282, 1.353664, 23.898188], [4.14308, 1.381046, 31.393781], [4.144341, 1.381309, 38.849204], [4.127357, 1.41643, 0.05258], [1.393049, 4.158109, 23.750153], [1.381063, 4.143031, 31.213366], [1.380195, 4.143452, 38.682029], [4.13626, 4.147567, 23.881653], [4.143063, 4.143045, 31.393781], [4.143448, 4.144533, 38.848369], [4.130736, 4.107854, 0.048089], [0.112343, -0.012306, 25.699101], [0.137872, 3.5e-05, 33.16877], [0.114776, -0.000471, 40.622656], [2.64615, 2.774084, 25.69852], [2.624272, 2.762034, 33.16877], [2.648651, 2.764151, 40.630705], [1.382684, 1.378213, 27.644555], [1.38108, 1.381032, 35.124174], [1.382188, 1.381386, 42.556672], [4.144622, 1.382957, 27.479766], [4.143079, 1.381046, 34.943759], [4.143221, 1.382104, 42.435137], [1.379149, 4.141238, 27.654856], [1.381064, 4.143031, 35.124174], [1.381446, 4.144317, 42.558834], [4.141563, 4.143112, 27.49006], [4.143063, 4.143045, 34.943759], [4.142473, 4.14511, 42.437294], [5.461896, 0.025782, 21.949921], [5.390706, 0.003828, 29.436289], [5.386271, 4.3e-05, 36.899163], [5.464075, 0.003181, 44.320812], [2.894102, 2.757519, 29.436373], [2.899871, 2.762042, 36.899163], [2.836344, 2.761691, 44.373327], [0.000884, 0.001531, 23.831816], [7.2e-05, 3.9e-05, 31.303574], [-0.002329, 0.000342, 38.757046], [2.756357, 2.758706, 23.830967], [2.762072, 2.762038, 31.303574], [2.764641, 2.762527, 38.765116], [2.763863, 2.762983, 0.096628], [-0.003553, -0.001592, 27.565904], [7.2e-05, 3.9e-05, 35.033966], [0.002051, 0.000379, 42.472323], [2.762643, 2.761713, 27.56584], [2.762072, 2.762038, 35.033966], [2.758671, 2.762211, 42.507424], [2.750674, -0.003626, 25.711736], [2.7543, 4.4e-05, 33.16877], [2.754663, 0.000483, 40.623699], [0.00257, 2.761961, 25.667322], [0.007844, 2.762044, 33.16877], [0.007953, 2.76274, 40.624973], [2.769576, -0.005159, 22.094484], [2.768145, 8.1e-05, 29.433013], [2.769844, 3.4e-05, 36.899163], [2.767713, 5.52465, 44.336012], [5.517112, 2.760711, 29.427273], [5.5163, 2.762034, 36.899163], [5.518777, 2.762374, 44.344763]]}}, "run_times": ["r²SCAN relaxation of a strained layer in the DFT code, 4 runs (20 atoms): 21 to 75 s each on 16 vCPUs (AMD EPYC, Intel Xeon).", "r²SCAN bands and permittivity of a strained layer in the DFT code, 2 runs (20 atoms): 160 to 182 s each on 16 vCPUs (Intel Xeon).", "r²SCAN, HSE06, dielectric-dependent hybrid and spin–orbit levels of a strained layer in the DFT code, 2 runs (20 atoms): 83 to 118 s each on 16 vCPUs (AMD EPYC).", "r²SCAN relaxation of the superlattice (120 atoms): 200 s on 16 vCPUs (AMD EPYC)."]}